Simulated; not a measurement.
{"formula": "Sc5RhZn4", "space_group": "P4/mmm", "property": "relaxed structure and formation energy", "method": {"name": "r²SCAN", "program": "dft", "known_error": "On alloys and other crystals with few anions or none in our tests, it missed measured formation enthalpies by 0.05 eV per atom and volumes by 1.5% on average. Its competing phases and elements may have used any of our builds. Put on one zero, their energies agreed within 0.13 meV per atom in nine of ten, but about one magnetic run in fifty ended in another state."}, "notes": ["A learned potential took the relaxation's first steps, and DFT finished it. No distortion of lower symmetry was looked for, except any that an order of spins or orbitals brings, so the crystal may be unstable against one.", "The hull is built from a list of measured and predicted phases of these elements, in the same method. Most of those were relaxed by a learned potential and then loosely by DFT, which in a few left the potential's cell as it was.", "In our tests the cohesive energies of 22 transition metals missed by 0.4 eV per atom on average, and a compound carries its elements' errors in proportion.", "The states at the Fermi level are averaged over about 0.1 eV.", "A label such as Sc1 counts that element's sites, in the structure's order.", "The formation energy is relative to hcp Sc (ferromagnetic in r²SCAN, unlike the real metal; the moments lower that metal by about 40 meV per Sc atom), fcc Rh and hcp Zn.", "Our list of phases has no other structure of this formula, so none was compared."], "values": {"formation_energy_eV_per_atom": -0.535, "energy_above_hull_meV_per_atom": 7, "cohesive_energy_eV_per_atom": 3.68, "band_gap_eV": 0.0, "states_at_fermi_level_per_eV_per_atom": 0.7, "unenhanced_sommerfeld_coefficient_mJ_per_K2_per_mol_of_atoms": 1.66, "density_g_per_cm3": 5.41, "volume_Å3_per_atom": 18.07, "magnetic_order": "none", "dimensions_of_bonding": 3, "is_polar": false, "nearest_neighbours_Å": {"Sc–Rh": 2.8, "Sc–Zn": 2.87}, "neighbours": {"Sc1": "8 Zn at 2.88 Å and 6 Sc (4 at 3.30 and 2 at 3.37 Å)", "Sc2": "8 Zn (4 at 2.87 and 4 at 2.88 Å) and 6 Sc (4 at 3.30, 1 at 3.37 and 1 at 3.38 Å)", "Sc3": "4 Rh at 2.80 Å, 4 Zn at 2.89 Å and 6 Sc (1 at 3.12, 4 at 3.30 and 1 at 3.38 Å)", "Rh": "8 Sc at 2.80 Å, 2 Zn at 3.27 Å and 4 Rh at 3.30 Å", "Zn1": "8 Sc at 2.88 Å and 6 Zn (4 at 3.30, 1 at 3.36 and 1 at 3.37 Å)", "Zn2": "8 Sc (4 at 2.87 and 4 at 2.89 Å), 1 Rh at 3.27 Å and 5 Zn (4 at 3.30 and 1 at 3.36 Å)"}, "lowest_mixture_of_other_formulas": [{"formula": "Sc6RhZn5", "space_group": "Cmmm", "share_of_atoms": 0.947, "formation_energy_eV_per_atom": -0.519, "structure_is_from": "Alexandria"}, {"formula": "Sc5Rh4Zn", "space_group": "P4/mmm", "share_of_atoms": 0.053, "formation_energy_eV_per_atom": -0.94, "structure_is_from": "OQMD"}], "energy_above_that_mixture_meV_per_atom": 7}, "structure": {"cell": {"a": 3.298, "c": 16.616}, "sites": [["Sc", "1a", 0, 0, 0], ["Sc", "2g", 0, 0, 0.2028], ["Sc", "2g", 0, 0, 0.4062], ["Rh", "1d", 0.5, 0.5, 0.5], ["Zn", "2h", 0.5, 0.5, 0.1013], ["Zn", "2h", 0.5, 0.5, 0.3034]], "relaxed_in": "r²SCAN", "before_relaxation": {"source": "a calculated one from the Alexandria database", "space_group": "P4/mmm", "cell": {"a": 3.329, "c": 16.61}, "sites": [["Sc", "1a", 0, 0, 0], ["Sc", "2g", 0, 0, 0.203], ["Sc", "2g", 0, 0, 0.4072], ["Rh", "1d", 0.5, 0.5, 0.5], ["Zn", "2h", 0.5, 0.5, 0.1012], ["Zn", "2h", 0.5, 0.5, 0.3034]]}}, "notes_on_the_results": {"notes": ["The relaxed crystal is itself among the listed phases, one from Alexandria.", "No lower state came from starting with parallel or opposed spins. The first, coarse run had moments, which died in the relaxation."]}, "run_times": {"relaxation_and_ground_state": ["The learned potential PET-MAD, first guess at the structure, which DFT may not use (10 atoms): 15 s on 4 vCPUs (AMD EPYC).", "r²SCAN single point, 7 runs (10 atoms): from 13 s (256 k-points, light settings) to 24 s (256 k-points, spin-polarised, light settings) on 4 vCPUs (AMD EPYC), summing to 2.2 min.", "r²SCAN single point, 4 runs (20 atoms, 128 k-points, spin-polarised, light settings): 10 to 15 s each on 16 vCPUs (AMD EPYC), summing to 49 s.", "r²SCAN relaxation, 2 runs (10 atoms, 256 k-points, spin-polarised, 4 steps): 12 to 16 s each on 16 vCPUs (AMD EPYC).", "r²SCAN single point with band energies (10 atoms, 288 k-points, bands at 141 k-points): 12 s on 16 vCPUs (AMD EPYC).", "Together these used 34 vCPU-minutes."]}}